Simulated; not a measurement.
{"film": "amorphous ZnSnO₃", "guest": "La", "charge": "+3", "method": "Plane-wave PAW DFT in our DFT code, at Γ, in fixed periodic cells with one added atom of the guest. Many starts were proposed by a learned potential, and r²SCAN found every structure here, with a cutoff of 330 eV, coarse grids and a held total spin. Energies are single points at those structures, with a free spin and the program's search for lower electronic states, in r²SCAN, r²SCAN+rVV10 and PBEsol at 570 eV, and in HSE06 and DD-PBE0 at 510 eV. (The cutoffs are smooth, and the program's warnings quote their upper ends, 10% higher.) Another method may prefer another site, spin or path than r²SCAN's. DD-PBE0 is PBE0 with 1/ε∞ of exact exchange, here 0.24. A full shell with a wide gap was tested for a magnetic state only in r²SCAN. There is no spin–orbit coupling, and no thermal or zero-point term. A cell's highest filled and lowest empty Kohn–Sham levels are given where they lie at the guest, shifted for its images, which can put them outside the gap.", "cells": "The film is modelled by 6 periodic cells, with no surface, which were chosen from 8 for a low energy and a wide gap. First the learned potential PET-MAD-S 1.6 quenched them from the melt at a median rate of about 60 K/ps, with springs to keep hot anions from pairing. r²SCAN, in an earlier build of our DFT code, then aged each by keeping whichever of over 100 local disturbances lowered it, and r²SCAN+rVV10 relaxed it to zero stress. This record uses 2 of them.", "check_against_measurements": "This film and charge haven't been checked. In the method's main check, which it missed, singly charged ions' barriers in SiO₂ and As₂Se₃ were about a quarter too low. Six looser comparisons were from 56% too low to 31% too high, and four disputed or doubtful measurements were missed by factors of 2 to 9.", "known_errors": "Cells' barriers scatter by a median 21% of their mean. A missed chain leaves a barrier too high, and a missed site too low. Searched twice as hard from another seed, 11 barriers under 2.8 eV moved by a mean of 7% (37% at worst). Higher ones are usually too high: 11 moved by a mean of 12% (39% at worst), mostly downwards. The RPA, at r²SCAN's structures, differed from 113 full shells' barriers by a mean of 4%, and VASP's r²SCAN from 14 barriers by 1%. In cells four times as large, 9 barriers at charge +1 moved by a mean of 1.4%, and 3 other saddles weren't found again. Real films have rarer and deeper traps, and other defects, than a few small cells do.", "film_alone": {"atoms_in_a_cell": {"O": 63, "Sn": 21, "Zn": 21}, "density_g_per_cm3": 6.42, "r²SCAN_permittivity_at_Γ_as_a_median_of_three_cells": {"static": 15.03, "optical": 4.12}, "gap_at_Γ_eV": {"r²SCAN": 1.27, "r²SCAN+rVV10": 1.23, "PBEsol": 0.72, "HSE06": 2.41, "DD-PBE0": 3.04}}, "definitions": "A cell's barrier is the highest top on the lowest chain of hops found that takes the guest from its lowest site to a site at least 10 Å away, and counts from the lowest site. The search, in r²SCAN, pulled the guest from the low sites in many directions, ran elastic bands between some of them, converged the saddles that mattered, and relaxed to both sides of each. The other methods were run only at the first site and r²SCAN's one or two highest tops, so they can miss their own highest. It's that atom's own barrier, with no field and no other defect. The charge is the whole cell's, and the barrier has no correction for its images. The film's strain energy is that of its atoms as they stand, with the guest taken away, over the untouched film. Its lasting change compares the last site with the first, each emptied and relaxed. Two of the film's atoms count as bonded up to 0.33 Å over their covalent radii's sum, unless both are Si, Ge, B or P and they share two or more N, O or C neighbours. A bond is listed as broken or made only if their distance also changes by over 0.5 Å, and a metal's contacts with metals, Si or Ge aren't listed.", "this_charge's_mean_energy_over_the_stablest_at_mid-gap_eV": {"r²SCAN": 0.0, "HSE06": 0.0}, "mean_barrier_eV": {"r²SCAN": 4.6, "r²SCAN+rVV10": 4.6, "PBEsol": 4.33, "HSE06": 4.62, "DD-PBE0": 4.64}, "methods_spread_percent_of_r²SCAN's": 7, "methods_agree_on_the_cells'_order": true, "rates": {"about": "log₁₀ of the rate a second of such a move, from each method's mean barrier, with an assumed prefactor of 10¹³ a second, no field, and the film and the charge unchanged. An error of 0.2 eV is 1.5 powers of ten at 400 °C.", "100 °C": {"r²SCAN": -49.1, "r²SCAN+rVV10": -49.1, "PBEsol": -45.5, "HSE06": -49.4, "DD-PBE0": -49.7, "r²SCAN's_slowest_and_fastest_cells": [-60.8, -37.4]}, "400 °C": {"r²SCAN": -21.4, "r²SCAN+rVV10": -21.4, "PBEsol": -19.4, "HSE06": -21.6, "DD-PBE0": -21.7, "r²SCAN's_slowest_and_fastest_cells": [-27.9, -14.9]}}, "by_cell": {"cell 1": {"search": "11 paths that a learned potential proposed, 175 pulls and 15 bands met 145 sites and 55 converged saddles, in 13,542 force calls, of which the last 4,948 gained little or nothing.", "barrier_eV": {"r²SCAN": 3.73, "r²SCAN+rVV10": 3.74, "PBEsol": 3.58, "HSE06": 3.61, "DD-PBE0": 3.63}, "r²SCAN": {"lowest_site": {"film's_bonds_changed": {"broken": {"Zn–O": 4, "Sn–O": 2}, "made": {"Sn–O": 3, "Zn–O": 5}}, "neighbours_Å": "O 2.21, O 2.40, O 2.44, O 2.46, O 2.53, O 2.54, O 2.75, O 3.05", "guest's_Bader_charge_e": 2.19, "cell's_moment_μB": 0, "film's_strain_energy_eV": 5.11, "atoms_within_3.6_Å_of_the_guest_xyz": "O -1.02 1.69 -0.99; O -1.48 -1.86 -0.29; O -0.45 -0.60 2.32; O 2.20 0.16 1.10; O 1.27 -1.85 -1.16; O 1.72 1.19 -1.44; O -0.70 2.04 1.70; O -0.69 -0.74 -2.88; Sn -0.52 -2.58 -1.94; Zn 0.32 2.34 -2.28; Zn 2.41 -0.47 -2.22; Sn 1.62 -0.38 2.98; Sn 3.05 1.82 -0.07; Zn -0.90 -3.33 0.91; O 1.03 -3.01 1.62; Sn -1.69 0.86 3.04"}, "highest_top": {"distance_from_the_lowest_site_Å": 3.8, "film's_bonds_changed_since_then": {"broken": {"Sn–O": 2, "Zn–O": 6}, "made": {"Zn–O": 5}}, "neighbours_Å": "O 2.13, O 2.37, O 2.45, O 2.46, O 2.62, O 2.66, O 2.86, O 3.25, O 3.32", "guest's_Bader_charge_e": 2.17, "cell's_moment_μB": 0, "highest_filled_level": {"over_the_film's_valence_edge_eV": -0.38, "share_on_the_guest": 0.0}, "film's_strain_energy_eV": 8.31, "atoms_within_3.6_Å_of_the_guest_xyz": "O 0.82 -1.83 0.73; O -0.22 0.26 2.35; O 1.06 2.01 -0.91; O -1.18 2.08 0.57; O -1.23 0.79 -2.17; O 2.48 -0.55 -0.80; O -2.72 -0.89 -0.07; Zn 1.53 -2.37 -0.99; Sn -1.89 1.19 2.19; Sn -0.98 2.66 -1.34; O 2.53 0.66 1.94; O -1.19 -2.82 -1.28; Sn 2.68 1.22 -1.82; Zn 2.91 -1.14 1.53; Zn -3.05 -0.16 -1.83"}, "hops": [{"top_eV": 3.19, "neighbours_at_the_top_Å": "O 2.22, O 2.32, O 2.42, O 2.64, O 2.72, O 2.79, O 2.83, O 3.23", "next_site_eV": 0.57, "neighbours_there_Å": "O 2.19, O 2.33, O 2.37, O 2.37, O 2.42, O 2.54, O 3.15", "guest_moves_Å": 3.3, "film's_largest_move_Å": 4.7, "lesser_sites_passed": 4}, {"top_eV": 3.73, "neighbours_at_the_top_Å": "O 2.13, O 2.37, O 2.45, O 2.46, O 2.62, O 2.66, O 2.86, O 3.25, O 3.32", "next_site_eV": 1.8, "neighbours_there_Å": "O 2.18, O 2.31, O 2.43, O 2.46, O 2.66, O 2.67, O 2.86", "guest_moves_Å": 3.4, "film's_largest_move_Å": 3.6, "lesser_sites_passed": 3}, {"top_eV": 2.81, "neighbours_at_the_top_Å": "O 2.23, O 2.23, O 2.25, O 2.37, O 2.58", "next_site_eV": 1.01, "neighbours_there_Å": "O 2.30, O 2.40, O 2.42, O 2.47, O 2.60, O 2.75, O 2.77, O 2.84, O 3.14", "guest_moves_Å": 3.3, "film's_largest_move_Å": 3.2, "lesser_sites_passed": 3}, {"top_eV": 1.73, "neighbours_at_the_top_Å": "O 2.29, O 2.38, O 2.42, O 2.42, O 2.64, O 2.68, O 2.69, O 2.85", "next_site_eV": 0.21, "neighbours_there_Å": "O 2.27, O 2.37, O 2.41, O 2.41, O 2.65, O 2.73, O 2.77, O 2.86", "guest_moves_Å": 0.1, "film's_largest_move_Å": 3.6, "lesser_sites_passed": 1}, {"top_eV": 2.68, "neighbours_at_the_top_Å": "O 2.30, O 2.32, O 2.34, O 2.39, O 2.45, O 3.26", "next_site_eV": 1.57, "neighbours_there_Å": "O 2.28, O 2.30, O 2.35, O 2.56, O 2.67, O 2.81", "guest_moves_Å": 2.7, "film's_largest_move_Å": 3.7, "lesser_sites_passed": 3}, {"top_eV": 2.35, "top_is": "a site with next to no barrier beside it", "neighbours_at_the_top_Å": "O 2.19, O 2.37, O 2.37, O 2.45, O 2.49, O 2.69, O 2.97, O 3.06", "next_site_eV": 2.35, "neighbours_there_Å": "O 2.19, O 2.37, O 2.37, O 2.45, O 2.49, O 2.69, O 2.97, O 3.06", "guest_moves_Å": 1.8, "film's_largest_move_Å": 1.9, "lesser_sites_passed": 2}], "film's_bonds_changed_at_the_end": {"broken": {"Sn–O": 4, "Zn–O": 23}, "made": {"Zn–O": 22, "Sn–O": 5}}, "lasting_change_in_the_film_eV": -0.07}}, "cell 2": {"search": "9 paths that a learned potential proposed, 111 pulls and 13 bands met 149 sites and 34 converged saddles, in 11,041 force calls, of which the last 4,971 gained little or nothing.", "barrier_eV": {"PBEsol": 5.09, "HSE06": 5.64, "DD-PBE0": 5.64}, "r²SCAN": {"lowest_site": {"film's_bonds_changed": {"broken": {"Zn–O": 1}, "made": {"Zn–O": 1}}, "neighbours_Å": "O 2.40, O 2.46, O 2.47, O 2.49, O 2.56, O 2.58, O 2.58, O 2.69, O 2.69", "guest's_Bader_charge_e": 2.17, "cell's_moment_μB": 0, "film's_strain_energy_eV": 3.92, "atoms_within_3.6_Å_of_the_guest_xyz": "O -1.21 -2.01 -0.52; O -0.12 2.46 -0.09; O 0.93 -1.55 1.69; O -2.05 -0.39 1.35; O 2.41 0.79 -0.34; O 0.85 1.17 2.13; O 0.74 1.00 -2.25; O -2.22 0.54 -1.42; O 1.67 -1.77 -1.16; Zn -0.98 -1.75 2.45; Sn -2.98 -1.12 -0.42; Zn -0.05 -2.51 -2.00; Sn 1.85 2.52 0.87; Sn 2.42 -0.16 -2.26; Zn -1.09 0.30 -3.13; O 0.25 -1.10 -3.35; Sn 2.37 -2.62 0.63; Sn 0.49 2.96 -2.00"}, "highest_top": {"distance_from_the_lowest_site_Å": 7.0, "film's_bonds_changed_since_then": {"broken": {"Zn–O": 4}, "made": {"Zn–O": 4}}, "neighbours_Å": "O 2.15, O 2.25, O 2.32, O 2.41, O 2.82, O 3.14, O 3.33", "guest's_Bader_charge_e": 2.12, "cell's_moment_μB": 0, "film's_strain_energy_eV": 7.59, "atoms_within_3.6_Å_of_the_guest_xyz": "O 0.08 1.38 1.65; O -1.89 -1.17 -0.34; O 1.51 -1.75 -0.15; O 1.32 0.74 -1.88; O -0.36 -1.69 2.23; Zn 0.09 -0.02 3.03; O -2.11 1.99 -1.21; Zn -0.54 1.85 -2.49; Sn 2.22 -1.14 -1.94; Zn 2.00 1.83 1.73; Sn -1.54 -2.03 -2.10; O 2.60 -0.19 2.06; O -2.80 1.09 1.59; O -1.59 -0.06 -3.02; Zn -1.46 2.64 1.62; O 0.28 -1.72 -3.03"}, "hops": [{"top_eV": 2.69, "neighbours_at_the_top_Å": "O 2.23, O 2.32, O 2.33, O 2.47, O 2.81, O 2.99, O 3.04", "next_site_eV": 1.1, "neighbours_there_Å": "O 2.23, O 2.30, O 2.42, O 2.47, O 2.51, O 2.55, O 2.75, O 3.04, O 3.32", "guest_moves_Å": 3.7, "film's_largest_move_Å": 2.8, "lesser_sites_passed": 1}, {"top_eV": 3.29, "neighbours_at_the_top_Å": "O 2.30, O 2.38, O 2.39, O 2.39, O 2.39, Zn 2.71, O 2.84, O 2.92, O 2.93", "next_site_eV": 0.83, "neighbours_there_Å": "O 2.26, O 2.35, O 2.45, O 2.49, O 2.52, O 3.08, O 3.21, O 3.27", "guest_moves_Å": 2.6, "film's_largest_move_Å": 3.0}, {"neighbours_at_the_top_Å": "O 2.15, O 2.25, O 2.32, O 2.41, O 2.82, O 3.14, O 3.33", "next_site_eV": 1.15, "neighbours_there_Å": "O 2.25, O 2.36, O 2.37, O 2.47, O 2.49, O 2.75, O 2.77", "guest_moves_Å": 3.1, "film's_largest_move_Å": 3.0}, {"top_eV": 2.7, "neighbours_at_the_top_Å": "O 2.14, O 2.28, O 2.33, O 2.36, O 2.70, O 2.98, O 3.03", "next_site_eV": 1.68, "neighbours_there_Å": "O 2.24, O 2.32, O 2.36, O 2.59, O 2.60, O 2.67, O 2.81, O 2.82", "guest_moves_Å": 3.4, "film's_largest_move_Å": 1.5}], "film's_bonds_changed_at_the_end": {"broken": {"Sn–O": 1, "Zn–O": 7}, "made": {"Zn–O": 10}}, "lasting_change_in_the_film_eV": 1.12}}}, "doubts": ["Some of these results are doubtful; see the notes after them."], "notes_on_the_results": {"doubts": ["In cell 2 the guest leaves the film damaged, so a lower way probably exists, which may be a collective one."]}, "run_times": ["further relaxations at one charge, in r²SCAN at the searches' cutoff, in our DFT code, 2 runs (106 atoms): 82 to 100 s each on one H100.", "a stretch of the search for hops, in r²SCAN at the searches' cutoff, in our DFT code, 4 runs (106 atoms): 384 to 803 s each on one H100.", "searches for saddles and their ends with a learned potential, and not DFT, 4 runs (106 atoms): 659 to 803 s each on one shared H100.", "saddles from proposed paths, in r²SCAN at the searches' cutoff, in our DFT code, 2 runs (106 atoms): 248 to 273 s each on one H100.", "single points in r²SCAN, with the search for lower states, in our DFT code, 8 runs (105 to 106 atoms): 133 to 471 s each on 8 vCPUs (AMD EPYC 9755).", "single points in r²SCAN, then r²SCAN+rVV10, then PBEsol, with the search for lower states, in our DFT code, 4 runs (106 atoms): 162 to 184 s each on 8 vCPUs (AMD EPYC 9755).", "single points in HSE06, then DD-PBE0, with the search for lower states, in our DFT code, 4 runs (106 atoms): 28 to 32 s each on one H100.", "relaxations of the film with the guest taken out, in r²SCAN at the searches' cutoff, in our DFT code, 2 runs (105 atoms): 421 to 601 s each on 4 vCPUs (AMD EPYC 9755)."]}